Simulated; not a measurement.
{"formula": "PtP2O6", "space_group": "Pmna", "property": "doping limits", "method": {"name": "r²SCAN supercells of the charged native defects, at one k-point, corrected for their size, and set against HSE06's band edges", "program": "VASP 6.6.1, with our DFT code for the band edges and the permittivity, and pydefect 0.10.1 for the correction", "known_error": "Where two crystals' limits differed by 0.75 eV or more, the one with the lower value had reached the higher measured carrier density in 26 of 26 p-type pairs, mostly against three oxides, and 36 of 47 n-type ones, and in wide gaps the limits can be too hopeful by 0.7 eV or more."}, "notes": ["The limits are from vacancies of Pt, P and O; interstitial Pt, P and O; the antisites O on Pt, O on P, Pt on O, P on O, P on Pt and Pt on P. Net charges are in brackets, with any spin. With its electrons paired, each is taken at its usual charges, or, if it has none, at growing charges of both signs, up to one that is too great for it, and beyond 4 only as far as its ions' full charges lead. Unpaired electrons are tried where one of those states has a level for them. A listed state needn't be the defect's stable one anywhere in the gap, and at a high charge may include carriers that the host traps beside it. The supercell has 90 atoms, and its images lie 9.7 Å apart. There, at one mean-value k-point, away from Γ, VASP relaxed 86 defect structures with PBEsol, and then, with r²SCAN, each defect's best at each charge that it held. A relaxation stops, often at its first step in the second functional, once it is predicted to gain under 4 meV more in the first or 8 meV in the second, and that gain is counted. One that runs out of steps may have up to 50 meV left. The size correction (after Kumagai and Oba) uses a static permittivity of 4.2 to 5.4 by axis.", "A limit is the Fermi level at which the first of these native defects costs nothing, and says nothing of whether a dopant dissolves or is shallow.", "The remaining notes are on the crystal's structure and ground state.", "In our tests on compounds of Rh, Ir, Pd, Pt or Au with oxygen or a halogen, the gap in r²SCAN was typically 30 to 50% narrower than HSE06's, which may itself be too wide.", "With spin–orbit coupling a gap in r²SCAN is usually too narrow, so it needn't be nearer the real one than the gap without."], "caution": "Some of these results are doubtful; see the notes after them.", "structure": {"cell": {"a": 12.47, "b": 4.584, "c": 4.286}, "sites": [["Pt", "2a", 0, 0, 0], ["P", "4f", 0.1723, 0.5, 0], ["O", "4g", 0.25, 0.3531, 0.25], ["O", "8i", 0.114, 0.264, 0.8277]], "relaxed_in": "r²SCAN", "starting_structure": "a guess, made by putting other elements into another crystal's structure, and relaxing or resizing it with learned potentials"}, "values": {"host_band_gap_eV": 4.39, "p_type_limit_above_valence_band_eV": -1.01, "n_type_limit_below_conduction_band_eV": null, "growth_for_these_limits": "the best for each doping", "are_only_lower_bounds": true}, "ground_state": {"method": "r²SCAN", "program": "our DFT code", "energy_above_hull_meV_per_atom": 0, "magnetic_order": "none"}, "notes_on_the_results": {"notes": ["Aligned by the mean electrostatic potential, HSE06's valence-band top lies 0.82 eV below r²SCAN's, and its conduction-band bottom 0.76 eV above r²SCAN's, whose gap is 2.81 eV with the supercell's settings. These values leave out spin–orbit coupling, which narrows the ground state's gap by 0.22 eV. In compounds of Pt, HSE06's gap may err either way, and the limits with it, which we haven't checked. The chemical potentials are bounded by the crystal's competing phases, calculated in our DFT code with r²SCAN at 0 K, and by O₂ at 1000 K and 1 bar, with free energies from CODATA and the NIST-JANAF tables. Any lower form of its own formula is ignored.", "p-type limit: −1.01 eV, counted from the valence-band top into the gap, and so inside the band. Only with the Fermi level there would interstitial Pt (2+) cost nothing. This is in the growth that favours p-type doping most, with chemical potentials, counted from the elements at 0 K, of −0.23 eV for Pt, −4.10 eV for P and −1.32 eV for O, in equilibrium with solid P₂O₅ from the Materials Project and solid PtP₂O₇ from the Materials Project.", "In that growth, with the Fermi level at the valence-band top, the formation energies, in the order in which the donors would pin it, are 2.02 eV for interstitial Pt (2+), 6.40 eV for interstitial P (3+), 2.29 eV for interstitial Pt (+, spin 1/2), 2.64 eV for P on Pt (+), 5.79 eV for interstitial P (2+, spin 1/2), 4.53 eV for interstitial P (+) and 6.04 eV for P on O (+). Where a defect costs more at a greater charge, by these energies it never takes that charge with the Fermi level in the gap. Interstitial Pt (2+) has 4 O at 2.09 Å.", "n-type limit: not settled, since a calculation gave no energy for the P vacancy (5−), which might pin first. The structures that did settle put it at 1.76 eV or more, counted from the conduction-band bottom into the gap. With the Fermi level at that value, the Pt vacancy (2−) costs nothing. This is with chemical potentials, counted from the elements at 0 K, of 0.00 eV for Pt, −3.52 eV for P and −1.56 eV for O, in equilibrium with elemental Pt and solid P₂O₅ from the Materials Project.", "In that growth, with the Fermi level at the conduction-band bottom, the formation energies, in the order in which the acceptors would pin it, are −3.52 eV for the Pt vacancy (2−), −1.90 eV for interstitial O (2−), −2.31 eV for O on Pt (3−, spin 1/2), −0.22 eV for interstitial O (−, spin 1/2), −0.02 eV for O on Pt (2−), 0.76 eV for Pt on P (2−, spin 1/2), 1.24 eV for Pt on P (3−), 0.97 eV for Pt on O (2−), 2.89 eV for O on P (3−), 1.62 eV for Pt on O (−, spin 1/2), 3.36 eV for O on P (2−, spin 1/2), 1.75 eV for Pt on P (−), 4.25 eV for P on O (−) and 6.27 eV for O on P (−). Where a defect costs more at a greater charge, by these energies it never takes that charge with the Fermi level in the gap. For Pt on O (4−) there is only a rough estimate from PBEsol, by which it would pin the Fermi level later. Around the Pt vacancy (2−), its 4 nearest O (at first 2.01 Å away) move about 0.1 Å outwards.", "The O vacancy (2+), the O vacancy (+), interstitial Pt (4+), interstitial Pt (3+), interstitial P (5+), interstitial P (4+), O on Pt (2+), O on Pt (+), O on P (+), Pt on O (2+), Pt on O (+), P on O (3+), P on O (2+), P on Pt (3+), P on Pt (2+), the Pt vacancy (−) and O on Pt (−) are left out, since each doesn't hold that charge here, and takes electrons from the valence band or from distant atoms. O on P (5−), O on P (4−), P on O (3−) and P on O (2−) are left out, since each doesn't hold that charge here, and gives electrons to the conduction band or to distant atoms. O on Pt (4−) is left out, since it gave no energy, so a limit may in truth lie deeper in the gap. Whether a defect holds a charge was tested only in PBEsol or r²SCAN, so a state that is left out might be held with the Fermi level between r²SCAN's band edge and HSE06's. The p-type limit lies beyond r²SCAN's own band edge, so such a state could pin the Fermi level sooner. Far inside a band, a charge state that wasn't calculated can form first. So may one that the defect doesn't hold at the band's edge. Such a limit can therefore be too hopeful, by up to about 1 eV.", "A self-trapped hole in the perfect crystal, which isn't counted here, costs nothing with the Fermi level 0.35 eV above the valence-band top, so by this method it pins the Fermi level there first."]}, "run_times": {"this_property": ["Our DFT code, r²SCAN single point (18 atoms, 40 k-points): 14 s on 4 vCPUs (Intel Xeon).", "Our DFT code, HSE06 single point with band energies (18 atoms, 36 k-points, bands at 6 k-points): 83 s on 16 vCPUs (AMD EPYC).", "Our DFT code, r²SCAN single point with band energies (18 atoms, 96 k-points, bands at 4 k-points): 17 s on 4 vCPUs (Intel Xeon).", "Our DFT code, r²SCAN DFPT Γ-point phonons, permittivity and Born charges with their ground state (18 atoms, 40 k-points, further k-points of its own for the field's response): 38 s on 16 vCPUs (AMD EPYC).", "pydefect, finite-size charge corrections, 104 runs: 2 to 8 s each on 4 vCPUs, summing to 4.4 min.", "Its runs, timed or not, include those on the perfect crystal, and any on an element, but not those behind its hull of competing phases."]}}